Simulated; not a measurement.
{"formula": "GaSb", "space_group": "F-43m", "property": "relaxed structure and ground state", "method": {"name": "revTPSS", "program": "VASP 6.6.1", "in_general": "The crystal is relaxed with density functional theory in VASP, a plane-wave PAW code, using revTPSS, a meta-GGA functional, with spin. DFT starts from a learned potential's guess (PET-MAD or PET-OMat) where that lies near the starting structure, and from the starting structure too where the guess goes far. A few collinear magnetic orders are tried wherever a moment survives, and the relaxation keeps the starting symmetry unless such an order lowers it. All this is at 0 K, for perfectly ordered crystals, without zero-point energy, spin–orbit coupling, a Hubbard U or long-range dispersion forces. VASP gives the energies, forces and stresses, and our own optimiser moves the atoms and the cell, with the stress corrected for the finite cutoff.", "caveats": ["In our tests this functional took one or more elements, which it isn't run on, to energies that seem too low by over 0.1 eV per atom. A compound could do the same."]}, "values": {"volume_Å3_per_atom": 28.78, "density_g_per_cm3": 5.52, "formation_energy_eV_per_atom": -0.096, "band_gap_eV": 0.17, "least_direct_gap_eV": 0.17, "magnetic_order": "none"}, "structure": {"cell": {"a": 6.129}, "sites": [["Ga", "4a", 0, 0, 0], ["Sb", "4c", 0.25, 0.25, 0.25]], "relaxed_in": "revTPSS", "starting_structure": "a calculated one from the Materials Project", "before_relaxation": {"space_group": "F-43m", "cell": {"a": 6.137}, "sites": [["Ga", "4a", 0, 0, 0], ["Sb", "4c", 0.25, 0.25, 0.25]]}}, "notes_on_the_results": {"notes": ["Relaxed GaSb: space group F-43m, 2 atoms in the primitive cell, 28.78 Å³ per atom, 5.52 g/cm³", "Neighbours: Ga has 4 Sb at 2.65 Å [tetrahedron]. Sb has 4 Ga at 2.65 Å [tetrahedron].", "Formation energy: −0.096 eV per atom, from α-Ga (space group Cmce) and rhombohedral Sb (space group R-3m).", "Magnetism: no moments survive from a start with parallel spins.", "Band gap (revTPSS): 0.17 eV, direct, at Γ."]}, "run_times": {"this_calculation": ["VASP, revTPSS single point, 2 runs (2 atoms): 38 s (7×7×7 k-mesh) and 43 s (5×5×5 k-mesh, spin-polarised, light settings) on 4 vCPUs (AMD EPYC).", "The learned potential PET-OMat, finite-difference Hessian to precondition DFT's relaxation, 2 runs (2 atoms): 8 to 10 s each on 4 vCPUs.", "VASP, revTPSS relaxation, 2 runs (2 atoms, 3 steps): 78 s (6×6×6 k-mesh) and 96 s (7×7×7 k-mesh) on 4 vCPUs (Intel Xeon).", "VASP, revTPSS single point with band energies (2 atoms, 7×7×7 k-mesh, bands at 76 k-points): 2.0 min on 4 vCPUs (Intel Xeon).", "Together these used 26 vCPU-minutes."]}}